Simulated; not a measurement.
{"material": "amorphous Al₅₃Y₄₇ oxynitride with 39% N", "nominal_atomic_percent": {"Al": 23.5, "N": 21.71, "O": 33.95, "Y": 20.84}, "how_its_cells_were_made": "The learned potential PET-MAD-S 1.6 cooled 6 melts of about 97 atoms (starting temperature 3400 to 4200 K) at 74 to 93 K/ps, with its pressure corrected to DFT's, to 45% of their starting temperature, and then to 300 K in a few ps. VASP, in r²SCAN+rVV10 without spin, then relaxed each glass's atoms and volume at 0 K. Springs kept the hot anions from pairing. So fast a quench leaves more disorder than a real glass has, and the composition may really crystallise or unmix.", "cells": 6, "density": {"method": "The volume that VASP's r²SCAN+rVV10 gave after the learned potential's quench.", "known_error": "It was 4% from the measured density (root mean square) in 45 oxide glasses and dense films.", "g_per_cm3": 4.22}, "thermal_conductivity": {"method": "Calculated by the harmonic theory of Allen and Feldman, in r²SCAN+rVV10 without spin, by our plane-wave PAW DFT code. That relaxed each cell's atoms again at its volume, to 0.003 eV/Å, and found its force constants by perturbation theory, at 500 eV and Γ. They were interpolated to 4×4×4 wavevectors, with the long-ranged forces of the Born charges. A mode's diffusivity sums its couplings to the others by the heat flux, and we gave that sum's delta function a Gaussian's standard deviation of 1.3 meV, which is four spacings of the lower half of the modes. The modes have Bose–Einstein statistics, and the structure is frozen at every temperature. Anharmonicity, the long free paths of sound waves, any electrons' heat and a film's interfaces are left out.", "known_error": "It usually reads low, and it failed its check on films. For about 55 bulk oxide glasses at room temperature, it gave a median 0.8 of the measured value, and 0.65 to 1.1 for eight in ten. About a quarter of those were measured as diffusivities, which we multiplied by our own heat capacities. For 19 oxide and nitride films the median was 0.8 too, but that range was 0.5 to 1.6, and it predicted the changes between one laboratory's films no better than assuming none. In–Zn and In–Ga–Zn oxides read 0.45 to 0.75, and no oxide of Hf or Zr could be checked. Other temperatures are nearly unchecked, and the cold values can be much lower still, as Si₃N₄'s was at 100 K.", "numerical_tests": "In tests on three to fourteen oxide cells each, other k-points, a higher cutoff or HSE06 moved the value at 300 K by under 2%. Twice the atoms moved Al₂O₃'s by 2%, and SiO₂'s by −1 ± 8%. VASP's force constants, with our own sum, agreed within 3% in two cells.", "at_300_k_w_per_m_k": 0.91, "its_standard_error_over_the_cells": 0.01, "by_cell_at_300_k_w_per_m_k": {"1": 0.92, "2": 0.962, "3": 0.872, "4": 0.901, "5": 0.891, "6": 0.912}, "thermal_diffusivity_at_300_k_mm2_per_s": 0.403, "by_temperature_w_per_m_k": {"100 K": 0.419, "150 K": 0.604, "200 K": 0.741, "250 K": 0.839, "300 K": 0.91, "400 K": 0.999, "500 K": 1.05, "600 K": 1.08}}, "minimum_thermal_conductivity": {"method": "Cahill and Pohl's formula, for comparison, with the speeds of sound from Voigt's averages of VASP's r²SCAN+rVV10 elastic constants. For those a learned potential proposed how the ions follow a strain.", "known_error": "For about 75 oxides and nitrides, the value at 300 K was a median 1.0 times the measured one, and 0.7 to 1.6 for eight in ten. Such cells' Young's moduli average about a fifth under the measured ones, so the speeds are probably a tenth low.", "longitudinal_and_transverse_speeds_km_per_s": [6.5, 3.52], "at_300_k_w_per_m_k": 1.1, "at_high_temperature_w_per_m_k": 1.4}, "thermodynamics": {"method": "Our harmonic sums over the same r²SCAN+rVV10 modes of our DFT code, at constant volume.", "known_error": "They weren't checked against measurements. They leave out anharmonicity, expansion, the glass transition and the configurational entropy.", "heat_capacity_j_per_g_k": {"100 K": 0.195, "150 K": 0.311, "200 K": 0.406, "250 K": 0.479, "300 K": 0.535, "400 K": 0.608, "500 K": 0.651, "600 K": 0.677}, "vibrational_entropy_at_300_k_j_per_k_and_mole_of_atoms": 17.2, "zero_point_energy_mev_per_atom": 76.4}, "vibrations": {"method": "Our sums over the same harmonic r²SCAN+rVV10 modes and Allen–Feldman diffusivities of our DFT code, with the cells pooled. A participation ratio is 1 where all atoms share a mode's energy equally.", "known_error": "They weren't checked against measurements. In four cells of various glasses, VASP's wavenumbers agreed within about 5 cm⁻¹ (root mean square). So small a cell describes the lowest band poorly, and overstates a localised mode's participation ratio.", "columns": ["per cent of the modes", "their mean diffusivity in mm²/s", "per cent of the conductivity at 300 K", "their mean participation ratio at Γ", "per cent of the infrared intensity at Γ, by the Born charges of every cell"], "by_wavenumber_per_cm": {"0 to 50": [0.8, 1.449, 3.9, 0.1, 0.1], "50 to 100": [5.0, 0.648, 11.1, 0.2, 0.9], "100 to 150": [8.1, 0.525, 14.2, 0.23, 1.6], "150 to 200": [8.1, 0.469, 12.4, 0.31, 3.0], "200 to 250": [7.7, 0.416, 10.0, 0.4, 4.6], "250 to 300": [7.8, 0.382, 8.9, 0.45, 5.9], "300 to 350": [7.7, 0.36, 7.9, 0.42, 6.5], "350 to 400": [7.6, 0.365, 7.4, 0.4, 7.5], "400 to 450": [7.0, 0.341, 6.0, 0.38, 8.7], "450 to 500": [6.4, 0.34, 5.0, 0.35, 8.1], "500 to 550": [5.4, 0.308, 3.5, 0.32, 7.6], "550 to 600": [5.1, 0.279, 2.7, 0.31, 7.2], "600 to 650": [4.8, 0.246, 2.0, 0.26, 10.1], "650 to 700": [4.7, 0.234, 1.7, 0.25, 7.7], "700 to 750": [4.3, 0.227, 1.4, 0.2, 6.8], "750 to 800": [3.7, 0.216, 1.0, 0.17, 5.0], "800 to 850": [3.1, 0.196, 0.7, 0.11, 4.9], "850 to 900": [1.8, 0.154, 0.3, 0.07, 2.7], "900 to 950": [0.8, 0.086, 0.1, 0.03, 1.0], "950 to 1000": [0.2, 0.011, 0.0, 0.03, 0.1]}}, "dielectric_response": {"method": "Perturbation theory in r²SCAN+rVV10 by our DFT code, on a shifted 2×2×2 mesh, with the ions' part from the harmonic modes at Γ. One soft mode can dominate that part in a cell, so these are medians over every cell.", "known_error": "These weren't themselves checked against measurements. In 356 oxide cells both constants were a median 2% above those of a method in VASP, whose static constant erred by about 25% against measured oxides. That one was 1.6 to 1.8 times too high for five of nine films with much La or Zr, and only 0.4 to 0.6 of the four highest measured constants, those of Nb₂O₅, SrTa₂O₆, LaLuO₃ and a bismuth borate.", "electronic_dielectric_constant": 4.19, "static_dielectric_constant": 15.4, "mean_born_charges_e": {"Al": 2.54, "N": -2.64, "O": -2.3, "Y": 3.62}}, "run_times": ["r²SCAN+rVV10 relaxation, perturbation theory with a field and Allen–Feldman sums in our DFT code, 6 runs (97 to 99 atoms): 399 to 559 s each on 16 vCPUs (AMD EPYC)."]}